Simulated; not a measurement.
{"formula": "LaScMgGa", "space_group": "F-43m", "property": "plasma frequency and Fermi velocity", "method": {"name": "r²SCAN", "program": "The DFT code and BoltzTraP2 26.3.1", "known_error": "In our tests on 28 metals, its plasma frequencies missed the measured ones by 13% in the median and were mostly too high, most of all in the magnets Fe and FeSn, at 1.7 and 2.6 times the measured."}, "notes": ["BoltzTraP2 interpolated the bands from 195 irreducible k-points. The sums over the Fermi surface are at 300 K, without spin–orbit coupling. The plasma frequency is Drude's, unscreened. All electrons are taken to have one mean free path λ, which isn't calculated. Correlations that make electrons heavier are left out."], "values": {"plasma_frequency_eV": 2.79, "rms_fermi_velocity_1e5_m_per_s": 3.23, "resistivity_times_mean_free_path_1e-16_ohm_m2": 22.0}, "structure": {"cell": {"a": 7.307}, "sites": [["La", "4a", 0, 0, 0], ["Sc", "4b", 0.5, 0.5, 0.5], ["Mg", "4c", 0.25, 0.25, 0.25], ["Ga", "4d", 0.75, 0.75, 0.75]], "relaxed_in": "r²SCAN", "starting_structure": "a calculated one from the Alexandria database"}, "ground_state": {"method": "r²SCAN", "program": "dft", "energy_above_hull_meV_per_atom": 120, "magnetic_order": "none"}, "notes_on_the_results": {"notes": ["On their own k-mesh, these sums have 0.69 states per eV and atom at the Fermi level."]}, "run_times": {"this_property": ["r²SCAN single point with band energies, 5 runs (4 atoms, 8×8×8 k-mesh): from 11 s (bands at 35 k-points) to 32 s (bands at 320 k-points) on 4 vCPUs (Intel Xeon), summing to 97 s.", "BoltzTraP2, band interpolation and Boltzmann transport, 3 runs (4 atoms, 3 bands): from 5 s (35 irreducible k-points) to 5 s (195 irreducible k-points) on 4 vCPUs (AMD EPYC), summing to 15 s.", "Together these used 7.5 vCPU-minutes."]}}